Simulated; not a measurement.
{"formula": "Pd9PtSb2", "space_group": "P4/mmm", "property": "Bader charges", "method": {"name": "r²SCAN, with Bader's analysis of the density", "program": "our DFT code", "known_error": "In our tests on over 100 crystals, our DFT code's and VASP's mean charges of an element differed by 0.01 e in the median, and by about 0.3 e at most, in perchlorates, where our DFT code's match a calculation with all the electrons."}, "notes": ["Sites are numbered by element in the order of the structure's list, and are given only where an element's atoms differ by 0.05 e or more.", "A Bader charge is not an oxidation state: in a salt it's usually smaller, and in an alloy it also counts how the atoms share the space.", "Our own script averages the atoms' charges, and gives any maximum of the density on a bond between two like atoms of a non-metal or metalloid to those atoms.", "Electrons between the atoms, as in an electride, count as an atom's unless the density has a maximum there.", "The values leave out spin–orbit coupling."], "structure": {"cell": {"a": 3.99, "c": 11.905}, "sites": [["Pd", "1a", 0, 0, 0], ["Pd", "2e", 0, 0.5, 0.5], ["Pd", "2g", 0, 0, 0.3345], ["Pd", "4i", 0, 0.5, 0.1647], ["Pt", "1c", 0.5, 0.5, 0], ["Sb", "2h", 0.5, 0.5, 0.3234]], "relaxed_in": "r²SCAN", "starting_structure": "a calculated one from the Alexandria database"}, "values": {"mean_charges_e": {"Pd": -0.12, "Pt": -0.29, "Sb": 0.68}, "charges_of_unlike_sites_e": {"Pd1": 0.04, "Pd2": -0.18, "Pd3": -0.2, "Pd4": -0.09}, "mean_basin_volumes_Å3": {"Pd": 15.4, "Pt": 17.6, "Sb": 16.8}}, "ground_state": {"method": "r²SCAN", "program": "our DFT code", "energy_above_hull_meV_per_atom": 37, "magnetic_order": "none"}, "run_times": {"this_property": ["Our DFT code, r²SCAN single point with Bader charges (12 atoms, 486 k-points): 43 s on 4 vCPUs (Intel Xeon)."]}}